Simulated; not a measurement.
{"formula": "C7H7LiO4", "space_group": "P2_1/c", "property": "point defect", "of": {"defect": "N on O's site", "site": ["O", "4e", 0.2353, 0.0538, 0.2519]}, "method": {"name": "r²SCAN+rVV10 supercell at one k-point, searched from several starting structures in PBEsol, corrected for its size, and set against HSE06's band edges", "program": "VASP 6.6.1, with our DFT code for the band edges and the permittivity, and pydefect 0.10.1 for the correction", "known_error": "Twenty-four acceptors' levels were 0.26 eV from measured ones on average, and mostly too deep; formation energies were 0.5 eV off for Schottky and Frenkel pairs, nearly all in halides, and a like calculation of neutral oxygen vacancies was 0.8 eV off."}, "notes": ["The remaining notes are on the crystal's structure and ground state.", "The gap in r²SCAN+rVV10 is typically 20 to 30% too narrow, by our tests."], "caution": "Some of these results are doubtful; see the notes after them.", "structure": {"cell": {"a": 12.871, "b": 4.673, "c": 12.708, "beta": 109.86}, "sites": [["Li", "4e", 0.0037, 0.0501, 0.3523], ["H", "4e", 0.0959, -0.0215, 0.8491], ["H", "4e", 0.142, 0.2192, 0.7897], ["H", "4e", 0.1816, 0.6048, 0.7142], ["H", "4e", 0.2864, 0.5833, 0.4201], ["H", "4e", 0.3888, 0.0628, 0.7808], ["H", "4e", 0.4401, 0.2303, 0.4696], ["H", "4e", 0.488, -0.034, 0.6497], ["C", "4e", 0.1549, 0.7183, 0.5386], ["C", "4e", 0.2509, 0.5212, 0.5711], ["C", "4e", 0.2837, 0.118, 0.1757], ["C", "4e", 0.309, 0.0347, 0.9982], ["C", "4e", 0.3673, 0.177, 0.7019], ["C", "4e", 0.3949, 0.2298, 0.0261], ["C", "4e", 0.4224, 0.1235, 0.6274], ["O", "4e", 0.0737, 0.1379, 0.7946], ["O", "4e", 0.1136, 0.7035, 0.938], ["O", "4e", 0.1165, 0.7061, 0.1145], ["O", "4e", 0.2353, 0.0538, 0.2519]], "relaxed_in": "r²SCAN+rVV10", "starting_structure": "a measured one from the Crystallography Open Database"}, "values": {"host_band_gap_eV": 4.26, "stable_charges": [1, 0, -1], "transition_levels": [{"charges": "+1/0", "above_valence_band_eV": 0.33, "below_conduction_band_eV": 3.93}, {"charges": "0/-1", "above_valence_band_eV": 2.14, "below_conduction_band_eV": 2.13}], "formation_energy_with_fermi_level_at_valence_band_top_eV": {"+1": 1.47, "0": 1.79, "-1": 3.93}, "formation_energy_with_fermi_level_in_mid_gap_eV": 1.79, "growth_for_these_energies": {"chemical_potentials_from_elements_at_0_K_eV": {"N": -1.03, "O": -2.56}, "in_equilibrium_with": ["the phases into which the crystal would decompose, in its place", "elemental C", "N₂ gas at 1000 K and 1 bar", "solid CH₄ from the Materials Project", "solid H₂O from the Materials Project"]}, "unpaired_electrons": {"+1": 0, "0": 1, "-1": 0}, "capture_of_a_carrier": {"charge_before": -1, "captures": "hole", "zero_phonon_line_eV": 2.14, "relaxation_energy_eV": 0.96, "mean_phonon_energy_meV": 75, "huang_rhys_factor": 12.9, "classical_barrier_to_nonradiative_capture_eV": 0.36, "emission_peak_if_radiative_eV": 1.17, "emission_width_at_300_K_eV": 0.67}}, "ground_state": {"method": "r²SCAN+rVV10", "program": "our DFT code", "energy_above_hull_meV_per_atom": 133, "magnetic_order": "none"}, "notes_on_the_results": {"notes": ["Charges from +1 to −1 were calculated, in a supercell of 152 atoms whose images lie 9.3 Å apart. There, at one mean-value k-point, away from Γ, VASP relaxed eleven defect structures with PBEsol, and then, with r²SCAN+rVV10, the best at each charge that the defect held. A relaxation stops, often at its first step in the second functional, once it is predicted to gain under 4 meV more in the first or 8 meV in the second, and that gain is counted. One that runs out of steps may have up to 50 meV left. The size correction (after Kumagai and Oba) uses a static permittivity of 3.3 to 4.3 by axis. Of three sites it is on the one that is lowest at a charge of −1, by 0.71 and 1.37 eV in PBEsol. Its other charges were started only there, and on another site its levels may differ. Of the four sites that O has, only three were calculated.", "Aligned by the mean electrostatic potential, HSE06's valence-band top lies 0.41 eV below r²SCAN+rVV10's, and its conduction-band bottom 0.40 eV above r²SCAN+rVV10's, whose gap is 3.45 eV with the supercell's settings. Unless it is said below, a deep level stays put while those edges move, so its depth changes by that edge's shift.", "At a charge of −1, it has 2 H at 1.02 to 1.08 Å, where O had 1 H at 1.01 Å, and lies 0.3 Å off the site. At a charge of 0, with one unpaired electron and 60% of the atoms' spin on one N and two C, it has 1 H at 1.02 Å, where O had 1 H at 1.01 Å. At a charge of +1, it has 1 H at 1.02 Å, where O had 1 H at 1.01 Å, and lies 0.7 Å off the site, and one H atom has moved 0.9 Å off its site.", "By these energies the crystal can't form from H₂ and O₂ at 1000 K and 1 bar (−0.71 eV for H and −1.10 eV for O), so, of the growths that its competing phases allow, the one that needs the least of those gases is taken, whether or not it is the best. These energies put the crystal 133 meV per atom above its competing phases of other formulas, so it is taken as level with them, which narrows the chemical potentials' range or fixes them.", "At a charge of −1 the defect can capture a hole from the valence-band top, which frees 2.14 eV. The atoms then move, by 3.1 amu^½ Å in mass-weighted distance, and give 0.96 eV to phonons, so the emission peaks at 1.17 eV. Of that relaxation, 0.18 eV is the correction for the cell's size, mostly for the ions' polarisation beyond it. The motion and its forces are only those within the cell. By the forces that set off that motion, the phonons' mean energy is 75 meV, and so the Huang–Rhys factor is 13. That makes the band 0.63 eV wide at half its height in the cold, and 0.67 eV at 300 K. The two states' parabolas cross 0.36 eV up, which is the classical barrier to capture without light. Any error in HSE06's gap passes into these energies. Stiff modes rule the phonons' mean energy, so the Huang–Rhys factor is a lower bound. The hole is taken from its band's edge, though by this method it first traps itself in this crystal, by 0.54 eV, which would lower the zero-phonon line by as much. In our tests in GaN, this method's emission peaks were 0.15 to 0.9 eV too low.", "With the Fermi level less than 0.33 eV below the conduction-band bottom its energy is below zero, so it would form until it had pushed the Fermi level back. No growth is in equilibrium with so unstable a crystal. Its own atoms' chemical potentials are on average 0.13 eV higher than those that are used, and one element's may be many times that, which would shift the formation energies, but not the levels.", "The level (+1/0) lies inside r²SCAN's own valence band, and would leave the gap if it moved with that edge to HSE06's. By this method, the last hole at a charge of +1 is bound hardly more deeply, if at all, than one that traps itself in the perfect crystal, which gains 0.54 eV with its self-interaction avoided. So it may belong or pass to the host, and that charge may not be stable. Only the nearest neighbours are listed, so longer bonds may be left out. HSE06 often makes so wide a gap too narrow, by a few tenths of an eV or, in the widest, by over 2 eV, so levels may lie further from one edge or both than is given, and one just inside the true gap may be missed. The edges' error also passes into the formation energies of charged states, and of those with a shallow or localised carrier."]}, "run_times": {"this_property": ["Our DFT code, r²SCAN single point, 2 runs (76 atoms): 10 s (16 k-points) and 19 s (60 k-points) on 16 vCPUs (AMD EPYC).", "Our DFT code, r²SCAN single point with band energies, 3 runs (76 atoms): from 11 s (16 k-points, bands at 5 k-points) to 23 s (16 k-points, bands at 55 k-points) on 16 vCPUs (AMD EPYC), summing to 52 s.", "Our DFT code, HSE06 single point (76 atoms, 12 k-points): 2.0 min on 32 vCPUs (AMD EPYC).", "Our DFT code, r²SCAN DFPT Γ-point phonons, permittivity and Born charges with their ground state (76 atoms, 16 k-points, further k-points of its own for the field's response): 4.2 min on 16 vCPUs (AMD EPYC).", "pydefect, finite-size charge corrections, 11 runs: 3 to 4 s each on 4 vCPUs, summing to 36 s.", "Its runs, timed or not, include those on the perfect crystal, and any on an element, but not those behind its hull of competing phases."]}}